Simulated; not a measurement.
{"series": "Capture at the (0/-1) level of Mg_In in bixbyite In₂O₃, alone and with a neighbouring defect", "what_changes": "the neighbour", "about": "These values are gathered from the members' own records, and the series may have further members that aren't given here. A pair of members is compared in the methods that have both. The methods disagree on it if two put it in opposite orders, each by more than any stated margin, and it's otherwise too close to tell if one is within that margin. Signs are counted likewise. A percentage is null where the mean size is within the margin. Agreement between methods doesn't show that they're right.", "quantities": [{"quantity": "the level above the valence band, in eV", "methods_and_checks": ["DFT, in supercells of 120 to 224 sites, with the screened hybrid HSE06, r²SCAN with 1/ε∞ of exact exchange (DD-r²SCAN), the middle-range hybrid HISS and plain r²SCAN. Each has its own band edges and its own curves, along the line between the two charges' minima. A small v is a vacancy. HSE06's levels passed their lab check, missing 55 measured ones, mostly in Si, Ge and GaN, by 0.13 eV on average (10% of the gap), while HISS's and r²SCAN's failed it. HSE06's differences within a host missed by 0.14 eV, nearly their own mean size, its only three in oxides were about 0.4 eV too shallow, and no gate oxide or silicon nitride was checked."], "members": [{"member": "Mg_In", "note": "It lies on site 2 of In's 2 kinds (6 O at a mean 2.19 Å in the crystal). Its own record has further notes. The search for starts, in HSE06 or r²SCAN, met a state well under its own lowest Mg_In(0), at this charge or another, in which the host had rearranged further or another defect had formed. That state wasn't taken as a start.", "HSE06": 0.8, "DD-r²SCAN": 1.31, "HISS": 1.26, "r²SCAN": 0.28}, {"member": "Mg_In–v_In", "note": "It lies on site 1 of In's 2 kinds (6 O at a mean 2.18 Å in the crystal) and site 2 of In's 2 kinds (6 O at a mean 2.19 Å in the crystal). Its own record has further notes.", "HSE06": 1.59, "DD-r²SCAN": 2.04, "HISS": 1.99, "r²SCAN": 0.85}, {"member": "Mg_In–F_i", "note": "It lies on site 1 of In's 2 kinds (6 O at a mean 2.18 Å in the crystal). Its own record has further notes. The search for starts, in HSE06 or r²SCAN, met a state well under its own lowest Mg_In–F_i(0), at this charge or another, in which the host had rearranged further or another defect had formed. That state wasn't taken as a start. The search for starts, in HSE06 or r²SCAN, met a state well under its own lowest Mg_In–F_i(-1), at this charge or another, in which the host had rearranged further or another defect had formed. That state wasn't taken as a start.", "HSE06": 0.7, "DD-r²SCAN": 1.21, "HISS": 1.15, "r²SCAN": 0.24}, {"member": "Mg_In–Mg_In", "note": "It lies on site 1 of In's 2 kinds (6 O at a mean 2.18 Å in the crystal) and site 2 of In's 2 kinds (6 O at a mean 2.19 Å in the crystal). -1 is never the stable charge. Its own record has further notes.", "HSE06": 1.9, "DD-r²SCAN": 2.11, "HISS": 2.31, "r²SCAN": 0.89}, {"member": "Al_In–Mg_In", "note": "It lies on site 1 of In's 2 kinds (6 O at a mean 2.18 Å in the crystal) and site 2 of In's 2 kinds (6 O at a mean 2.19 Å in the crystal). Its own record has further notes. The search for starts, in HSE06 or r²SCAN, met a state well under its own lowest Al_In–Mg_In(0), at this charge or another, in which the host had rearranged further or another defect had formed. That state wasn't taken as a start.", "HSE06": 0.95, "DD-r²SCAN": 1.5, "HISS": 1.45}]}, {"quantity": "the mean of the two charges' relaxation energies, in eV", "methods_and_checks": ["DFT, in supercells of 120 to 224 sites, with the screened hybrid HSE06, r²SCAN with 1/ε∞ of exact exchange (DD-r²SCAN), the middle-range hybrid HISS and plain r²SCAN. Each has its own band edges and its own curves, along the line between the two charges' minima. A small v is a vacancy. These missed their lab check: 20 in HSE06, mostly in GaN, were too large by 0.17 eV on average (53% of their mean), as an offset and not a factor, though changes within a host were good to 28%."], "members": [{"member": "Mg_In", "note": "It lies on site 2 of In's 2 kinds (6 O at a mean 2.19 Å in the crystal). Its own record has further notes. HSE06's, DD-r²SCAN's and r²SCAN's rest on an extended curve.", "HSE06": 1.12, "DD-r²SCAN": 1.24, "HISS": 1.36}, {"member": "Mg_In–v_In", "note": "It lies on site 1 of In's 2 kinds (6 O at a mean 2.18 Å in the crystal) and site 2 of In's 2 kinds (6 O at a mean 2.19 Å in the crystal). Its own record has further notes. HSE06's, DD-r²SCAN's and r²SCAN's rest on an extended curve.", "HSE06": 1.59, "DD-r²SCAN": 1.69, "HISS": 1.79, "r²SCAN": 1.11}, {"member": "Mg_In–F_i", "note": "It lies on site 1 of In's 2 kinds (6 O at a mean 2.18 Å in the crystal). Its own record has further notes. HSE06's, DD-r²SCAN's, HISS's and r²SCAN's rest on an extended curve.", "HSE06": 1.0, "DD-r²SCAN": 1.19, "HISS": 1.34}, {"member": "Mg_In–Mg_In", "note": "It lies on site 1 of In's 2 kinds (6 O at a mean 2.18 Å in the crystal) and site 2 of In's 2 kinds (6 O at a mean 2.19 Å in the crystal). -1 is never the stable charge. Its own record has further notes. HSE06's, DD-r²SCAN's, HISS's and r²SCAN's rest on an extended curve."}, {"member": "Al_In–Mg_In", "note": "It lies on site 1 of In's 2 kinds (6 O at a mean 2.18 Å in the crystal) and site 2 of In's 2 kinds (6 O at a mean 2.19 Å in the crystal). Its own record has further notes. HSE06's and r²SCAN's rest on an extended curve.", "HSE06": 1.11, "DD-r²SCAN": 1.25, "HISS": 1.4}]}, {"quantity": "the classical barrier to capturing an electron, in eV, where the level is in the gap and the curves give one under 2.5", "methods_and_checks": ["DFT, in supercells of 120 to 224 sites, with the screened hybrid HSE06, r²SCAN with 1/ε∞ of exact exchange (DD-r²SCAN), the middle-range hybrid HISS and plain r²SCAN. Each has its own band edges and its own curves, along the line between the two charges' minima. A small v is a vacancy. These missed their lab check: half of 16 in HSE06 were 0.12 to 2.3 eV where the measured activation energy is under 0.09, so a high one doesn't show that the real capture is slow."], "members": [{"member": "Mg_In", "note": "It lies on site 2 of In's 2 kinds (6 O at a mean 2.19 Å in the crystal). Its own record has further notes.", "HSE06": 0.02, "DD-r²SCAN": 0.09, "HISS": 0.08, "r²SCAN": 0.04}, {"member": "Mg_In–v_In", "note": "It lies on site 1 of In's 2 kinds (6 O at a mean 2.18 Å in the crystal) and site 2 of In's 2 kinds (6 O at a mean 2.19 Å in the crystal). Its own record has further notes. DD-r²SCAN's rests on an extended curve.", "DD-r²SCAN": 0.03, "HISS": 0.03, "r²SCAN": 0.09}, {"member": "Mg_In–F_i", "note": "It lies on site 1 of In's 2 kinds (6 O at a mean 2.18 Å in the crystal). Its own record has further notes. r²SCAN's rests on an extended curve.", "HSE06": 0.09, "r²SCAN": 0.03}, {"member": "Mg_In–Mg_In", "note": "It lies on site 1 of In's 2 kinds (6 O at a mean 2.18 Å in the crystal) and site 2 of In's 2 kinds (6 O at a mean 2.19 Å in the crystal). -1 is never the stable charge. Its own record has further notes. HSE06's and HISS's rest on an extended curve."}, {"member": "Al_In–Mg_In", "note": "It lies on site 1 of In's 2 kinds (6 O at a mean 2.18 Å in the crystal) and site 2 of In's 2 kinds (6 O at a mean 2.19 Å in the crystal). Its own record has further notes.", "HSE06": 0.03, "DD-r²SCAN": 0.08, "HISS": 0.07, "r²SCAN": 0.03}]}, {"quantity": "the classical barrier to capturing a hole, in eV, where the level is in the gap and the curves give one under 2.5", "methods_and_checks": ["DFT, in supercells of 120 to 224 sites, with the screened hybrid HSE06, r²SCAN with 1/ε∞ of exact exchange (DD-r²SCAN), the middle-range hybrid HISS and plain r²SCAN. Each has its own band edges and its own curves, along the line between the two charges' minima. A small v is a vacancy. These missed their lab check: half of 16 in HSE06 were 0.12 to 2.3 eV where the measured activation energy is under 0.09, so a high one doesn't show that the real capture is slow."], "members": [{"member": "Mg_In", "note": "It lies on site 2 of In's 2 kinds (6 O at a mean 2.19 Å in the crystal). Its own record has further notes. HSE06's, DD-r²SCAN's, HISS's and r²SCAN's rest on an extended curve.", "HSE06": 0.0, "DD-r²SCAN": 0.03, "HISS": 0.0, "r²SCAN": 0.02}, {"member": "Mg_In–v_In", "note": "It lies on site 1 of In's 2 kinds (6 O at a mean 2.18 Å in the crystal) and site 2 of In's 2 kinds (6 O at a mean 2.19 Å in the crystal). Its own record has further notes. HSE06's, DD-r²SCAN's, HISS's and r²SCAN's rest on an extended curve. In r²SCAN the carrier moves to other atoms on the way to the valence band, and the curves follow it.", "HSE06": 0.0, "DD-r²SCAN": 0.03, "HISS": 0.01, "r²SCAN": 0.03}, {"member": "Mg_In–F_i", "note": "It lies on site 1 of In's 2 kinds (6 O at a mean 2.18 Å in the crystal). Its own record has further notes. HSE06's, DD-r²SCAN's, HISS's and r²SCAN's rest on an extended curve.", "HSE06": 0.01, "DD-r²SCAN": 0.01, "HISS": 0.0, "r²SCAN": 0.05}, {"member": "Mg_In–Mg_In", "note": "It lies on site 1 of In's 2 kinds (6 O at a mean 2.18 Å in the crystal) and site 2 of In's 2 kinds (6 O at a mean 2.19 Å in the crystal). -1 is never the stable charge. Its own record has further notes. r²SCAN's rests on an extended curve."}, {"member": "Al_In–Mg_In", "note": "It lies on site 1 of In's 2 kinds (6 O at a mean 2.18 Å in the crystal) and site 2 of In's 2 kinds (6 O at a mean 2.19 Å in the crystal). Its own record has further notes. HSE06's, DD-r²SCAN's, HISS's and r²SCAN's rest on an extended curve.", "HSE06": 0.0, "DD-r²SCAN": 0.02, "HISS": 0.0, "r²SCAN": 0.02}]}]}